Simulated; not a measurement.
{"step": "AlCpI2* → AlI2* + (Cp)*", "abbreviations": {"Cp": "cyclopentadienyl, C5H5"}, "face": "IrAl(110)", "about": "Part of a network of reactions for the thermal atomic layer deposition of IrAl on itself. The slab was cut from the crystal at rev-vdW-DF2's lattice (a = 3.006 Å), and is 6.5 Å thick, with its lowest 50% of atoms held and Al and Ir outermost. In rev-vdW-DF2 it had the lowest surface energy, by only 1 to 3%, of 8 endings of 5 low-index faces that aren't polar, each in its smallest cell, at chemical potentials midway between those of the film's equilibria with its two neighbouring solids. In rev-vdW-DF2's tests of this slab with Cl, CO and an adatom, a finer k-mesh than the energies' moved an energy of adsorption by up to 0.04 eV (2.2%), a wider cell (where the site was the same) by 0.02 eV (1.0%), and more held layers by 0.08 eV (4.1%), where the percentages are of those energies' mean size.", "method": "Plane-wave PAW DFT in our DFT code. rev-vdW-DF2 made the structures and vibrations, from starts that learned potentials proposed, and r²SCAN+rVV10, optB88-vdW and RPBE are single points on those structures. optB88-vdW is close kin to rev-vdW-DF2, so their agreement shows little, and RPBE has no dispersion, so it binds large fragments too weakly. A star marks what is adsorbed. Each fragment is alone in its cell on a clean face, where a film that grows is crowded and rough. Energies are electronic, with no zero-point energy unless they say so. The slab is Al32Ir32, with its lowest 32 atoms held, in a cell of 1.02 nm² by 25 Å, with a dipole correction. Its k-mesh is 2×2 shifted for structures and 3×3 for energies, which are extrapolated from a Gaussian smearing of 0.2 eV. Each energy had a search for lower electronic states. rev-vdW-DF2's also tested for a magnet, and the other methods have spin only where it found one. Wavenumbers are with the slab held still, so by the reduced mass the stretch of a bond to one of its atoms is too low, by up to about half where that atom is much the lighter. Reactants and products are each at their lowest found, and apart, from runs that aren't among those timed here. Free molecules and solids were relaxed in rev-vdW-DF2 too, in cells and meshes of their own, and each method has one cutoff for them and the slab. Atoms count as bonded within 1.22 times the sum of their covalent radii plus 0.1 Å, and hollows of different stacking aren't told apart.", "search": "The learned potential PET-MAD began 32 scans, and refined the lowest, which it also tried at 24 other places. Another learned potential climbed from 32 copies of the lowest tops. DFT tried 2 of the lowest paths, and a lower one may exist. Moves between sites and conformers are taken to be faster than the step. One calculator jumped between all these structures, which is the likely cause of any warning on its trajectory's energy.", "known_errors": ["Against 15 barriers of small molecules on Ru, Rh, Ir and NiAl, derived from measurements (three are those of functionals that match molecular beams, one of them RPBE), the mean absolute error was 0.41 eV (46% of the mean size) in rev-vdW-DF2, 0.50 (55%) in r²SCAN+rVV10, 0.35 (39%) in optB88-vdW and 0.16 (18%) in RPBE. On average rev-vdW-DF2 put the 7 from the gas 0.56 eV (77%) too low, the 5 splittings on the surface 0.29 eV (31%) too low and the 3 recombinations 0.28 eV (22%) too high. In rev-vdW-DF2, 29 differences between them of over 0.2 eV (0.87 on average) were 58% off, and 86% had the right sign. So rev-vdW-DF2 missed our pass mark (0.2 eV and 25%, with differences under 50% off and 85% right in sign). RPBE met it. Trends between faces are barely tested. No measured case had a halogen, a precursor or a large ligand, or was on Mo or a silicide.", "In all 26 whole reactions that were checked against tabulated enthalpies (of metal halides, carbonyls and RuO₄), all four methods put the way from the gaseous precursor to the film too far uphill, by a mean 1.6 to 1.9 eV a molecule (47% to 57% of the mean size). Their spread doesn't show this error, and how it's shared among the steps is unknown.", "A random 162 steps were searched again on PET-MAD alone, about three times as hard and from another seed. In rev-vdW-DF2 its top was over 0.1 eV lower (about 14% of a typical barrier) in 24, and that much higher in 11. Only 10 of the lower ones were converged saddles that lead to the products, and those were at most 0.5 eV lower.", "As a test of the program alone, VASP made r²SCAN+rVV10 single points on the same structures for 1099 steps of smaller fragments without spin. Its barriers differed from our DFT code's by a mean 0.004 eV (0.6% of their mean size), and by at most 0.03."], "outcome": "The top is a saddle that was converged on DFT's forces, with a negative curvature along its mode. DFT relaxations from its two sides gave the structures before and after it. Those could stop at 0.05 eV/Å, so either may be a shelf and no true minimum.", "top_above_the_reactants_eV": {"rev-vdW-DF2": 0.71, "r²SCAN+rVV10": 0.87, "optB88-vdW": 0.67, "RPBE": 0.71, "range": "0.20 eV, 27% of their mean size (0.20 eV without RPBE)"}, "top_above_the_free_molecule_eV": {"rev-vdW-DF2": -2.94, "r²SCAN+rVV10": -3.22, "optB88-vdW": -2.75, "RPBE": -0.97, "range": "2.25 eV, 91% of their mean size (0.47 eV without RPBE)", "signs": "agree"}, "reaction_energy_eV": {"rev-vdW-DF2": 0.28, "r²SCAN+rVV10": 0.43, "optB88-vdW": 0.22, "RPBE": 0.01, "range": "0.42 eV, 179% of their mean size (0.21 eV without RPBE)", "signs": "too near zero to tell"}, "rates": {"about": "By transition-state theory, at kT/h over the highest in free energy of the top and the two sides, with no tunnelling, diffusion or count of equivalent paths. Where two fragments meet, a constant is per site, and is to be multiplied by both coverages. The adsorbate's atoms vibrate harmonically on a rigid slab, with imaginary modes and those under 50 cm⁻¹ raised to that, which understates the entropy of what is loosely bound.", "°C": [200, 300, 400], "forward": {"rev-vdW-DF2_zero_point_change_to_the_top_eV": -0.03, "rev-vdW-DF2_prefactor_over_the_top_at_300_°C_per_s": "1.5e+13", "log10_rate_constant_per_s": {"rev-vdW-DF2": [5.8, 7.2, 8.1], "r²SCAN+rVV10": [4.1, 5.7, 6.9], "optB88-vdW": [6.2, 7.5, 8.4], "RPBE": [5.9, 7.2, 8.1], "range": [2.1, 1.8, 1.5], "range_without_RPBE": [2.1, 1.8, 1.5]}}, "backward": {"rev-vdW-DF2_zero_point_change_to_the_top_eV": -0.02, "rev-vdW-DF2_prefactor_over_the_top_at_300_°C_per_s": "1.5e+12", "log10_rate_constant_per_s": {"rev-vdW-DF2": [7.8, 8.5, 9.1], "r²SCAN+rVV10": [7.6, 8.4, 9.0], "optB88-vdW": [7.6, 8.4, 8.9], "RPBE": [4.9, 6.2, 7.1], "range": [2.9, 2.3, 2.0], "range_without_RPBE": [0.2, 0.1, 0.2]}}, "from_the_gas": {"about": "Of an ideal gas that is trapped at every collision, and then either leaves or takes this step, on 15 sites a nm².", "collisions_per_site_and_s_at_10_Pa": [4300.0, 3900.0, 3600.0], "log10_chance_per_collision": {"rev-vdW-DF2": [0.0, 0.0, 0.0], "r²SCAN+rVV10": [0.0, 0.0, 0.0], "optB88-vdW": [0.0, 0.0, 0.0], "RPBE": [0.0, 0.0, -0.1], "range": [0.0, 0.0, 0.1], "range_without_RPBE": [0.0, 0.0, 0.0]}}}, "in_rev-vdW-DF2": {"apart": {"AlCpI2*": "Al to 1 Al and 1 Ir; C to 1 Ir (×4); C to 1 Al; I to 1 Ir", "AlI2*": "Al to 2 Al and 1 Ir; I to 1 Ir", "(Cp)*": "C to 1 Ir (×3); C to 1 Al"}, "along_the_path": {"before": {"eV_against_the_top_on_the_structures_mesh": -0.67, "parting_Al1–C10_Å": 2.12, "bonded": "Al to 1 Al and 1 Ir; C to 1 Ir (×4); C to 1 Al; I to 1 Ir"}, "top": {"eV_against_the_top_on_the_structures_mesh": 0.0, "parting_Al1–C10_Å": 3.43, "bonded": "Al to 1 Al and 1 Ir; C to 1 Ir (×4); C to 1 Al; I to 1 Al and 1 Ir"}, "after": {"eV_against_the_top_on_the_structures_mesh": -1.02, "parting_Al1–C10_Å": 4.02, "bonded": "Al to 2 Al and 2 Ir; C to 1 Ir (×4); C to 1 Al; I to 1 Al and 2 Ir"}}, "at_the_top": {"bonds_to_the_slab_Å": {"Al1–Ir(s)": [2.3], "Al1–Al(s)": [3.1], "C2–Ir(s)": [2.26], "C4–Ir(s)": [2.26], "C6–Ir(s)": [2.26], "C8–Ir(s)": [2.27], "C10–Al(s)": [2.05], "I12–Ir(s)": [2.78], "I12–Al(s)": [3.22]}, "own_bonds_Å": {"C2–C4": 1.45, "C4–C6": 1.5, "C6–C8": 1.44, "C2–C10": 1.49, "C8–C10": 1.49, "Al1–I13": 2.48}, "bader_charge_e": -0.21, "bader_charges_e": {"Al1": 1.67, "C2": -0.11, "C4": -0.17, "C6": -0.17, "C8": -0.11, "C10": -0.49, "I12": -0.37, "I13": -0.69}, "work_function_eV": {"clean": 5.22, "with_it": 4.63}, "d_band_centre_of_the_bonded_atoms_when_clean_eV": -1.69, "largest_move_of_a_slab_atom_Å": 0.21, "wavenumbers_cm-1": "123i 12 20 35 49 107 109 115 152 155 181 283 352 368 482 575 577 738 750 766 837 841 890 910 923 950 953 1027 1031 1214 1223 1257 1317 1335 3006 3060 3065 3074 3081", "structure_Å": "Al1 0.00 0.00 2.02; C2 -2.69 2.76 2.02; H3 -3.05 1.84 2.48; C4 -3.55 3.92 1.92; H5 -4.55 3.95 2.36; C6 -2.66 5.13 1.92; H7 -3.01 6.07 2.37; C8 -1.30 4.67 2.03; H9 -0.52 5.29 2.49; C10 -1.27 3.19 2.13; H11 -0.67 2.77 2.95; I12 2.34 2.42 2.48; I13 -0.42 -0.66 4.38; Al(s) 0.98 -2.02 -0.12; Ir(s) 0.07 0.42 -0.25; Ir(s) -3.41 2.93 -0.11; Ir(s) -1.70 5.34 -0.10; Al(s) -0.72 2.83 0.19; Al(s) 2.69 0.43 -0.03; Ir(s) 1.81 2.93 -0.21"}}, "notes": ["Past the top further bonds part, to give AlI* + (Cp)* + I*, so the path doesn't end at the equation's products, and any backward rate follows only from detailed balance.", "No barrier was sought between the gas and its adsorbed state."], "doubts": ["Some of these results are doubtful; see the notes after them."], "notes_on_the_results": {"doubts": ["AlCpI2* has a ring that lies on the slab, and holds its Al by only one carbon, so it's well on the way to splitting."]}, "run_times": ["a search for a fragment's poses with the learned potential PET-MAD (77 atoms): 611 s on 16 vCPUs (AMD EPYC).", "a search for a step's saddles with the learned potential PET-MAD (77 atoms): 835 s on 16 vCPUs (AMD EPYC).", "rev-vdW-DF2 search for a saddle and its ends in our DFT code, with the learned potential PET-MAD choosing the steps, 2 runs (77 atoms): 217 to 1,823 s each on 16 vCPUs (AMD EPYC, Intel Xeon).", "rev-vdW-DF2 relaxation of a slab in our DFT code (64 atoms): 18 s on 16 vCPUs (AMD EPYC).", "rev-vdW-DF2 single point on a slab in our DFT code, with a search for lower electronic states, 3 runs (64 to 77 atoms): 13 to 503 s each on 16 vCPUs (AMD EPYC, Intel Xeon).", "r²SCAN+rVV10 single point on a slab in our DFT code, with a search for lower electronic states, 2 runs (64 to 77 atoms): 79 to 122 s each on 16 vCPUs (AMD EPYC).", "optB88-vdW single point on a slab in our DFT code, with a search for lower electronic states, 2 runs (64 to 77 atoms): 30 to 42 s each on 16 vCPUs (AMD EPYC).", "RPBE single point on a slab in our DFT code, with a search for lower electronic states, 2 runs (64 to 77 atoms): 19 to 25 s each on 16 vCPUs (AMD EPYC).", "searches for saddles and their ends with a learned potential, and not DFT (77 atoms): 19 s on one shared H100.", "rev-vdW-DF2 force constants of an adsorbate by finite differences in our DFT code, 3 runs (77 atoms): 408 to 479 s each on 16 vCPUs (AMD EPYC, Intel Xeon)."]}